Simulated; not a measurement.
{"formula": "Cs4RbCd3F12", "space_group": "Im-3m", "property": "Bader charges", "method": {"name": "r²SCAN, with Bader's analysis of the density", "program": "our DFT code", "known_error": "In our tests on over 100 crystals, our DFT code's and VASP's mean charges of an element differed by 0.01 e in the median, and by about 0.3 e at most, in perchlorates, where our DFT code's match a calculation with all the electrons."}, "notes": ["A Bader charge is not an oxidation state: in a salt it's usually smaller, and in an alloy it also counts how the atoms share the space.", "Our own script averages the atoms' charges, and gives any maximum of the density on a bond between two like atoms of a non-metal or metalloid to those atoms.", "Electrons between the atoms, as in an electride, count as an atom's unless the density has a maximum there.", "The remaining notes are on the crystal's structure and ground state.", "Without a U, r²SCAN can turn an insulating oxide or halide with moments into a metal.", "r²SCAN can give a metal moments that are too large, or that the real one lacks, and can choose the wrong order."], "caution": "The crystal's structure or ground state is in some doubt; see the notes after the results.", "values": {"mean_charges_e": {"Cs": 0.92, "Rb": 0.9, "Cd": 1.54, "F": -0.77}, "mean_basin_volumes_Å3": {"Cs": 34.4, "Rb": 21.4, "Cd": 13.8, "F": 15.8}}, "structure": {"cell": {"a": 9.209}, "sites": [["Cs", "8c", 0.25, 0.25, 0.25], ["Rb", "2a", 0, 0, 0], ["Cd", "6b", 0, 0.5, 0.5], ["F", "12d", 0.25, 0, 0.5], ["F", "12e", 0.2762, 0, 0]], "relaxed_in": "r²SCAN", "starting_structure": "a calculated one from the Alexandria database"}, "ground_state": {"method": "r²SCAN", "program": "our DFT code", "energy_above_hull_meV_per_atom": 19, "magnetic_order": "ferromagnetic", "kind_of_order_is_decided_in_this_method": false}, "notes_on_the_results": {"notes": ["The remaining notes are on the crystal's structure and ground state.", "The ground state's Fermi level lies about 0.2 eV below a gap of about 4.9 eV, with 1 hole between them for every 20 atoms. A functional without exact exchange, or a high symmetry, can spread out a carrier that the real crystal traps."]}, "run_times": {"this_property": ["Our DFT code, r²SCAN single point with Bader charges (20 atoms, 7×7×7 k-mesh, spin-polarised): 21 s on 16 vCPUs (Intel Xeon)."]}}